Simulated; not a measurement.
{"formula": "CuAl2", "space_group": "I4/mcm", "property": "the elastic constants, and the bulk, shear and Young's moduli", "method": {"name": "small strains, starting from the crystal as relaxed in r²SCAN", "program": "our DFT code", "run_in": "r²SCAN", "as_run": ["Our DFT code strained the relaxed crystal, in r²SCAN."], "in_general": "The cell is strained slightly along each independent direction, its atoms are relaxed, and the elastic constants are read from the stresses, in the ground state's own method and magnetic order. The moduli are Hill's means for a dense polycrystal at 0 K. They say how a perfect crystal gives at first, and nothing of when it yields or breaks. Our DFT code, VASP or ABINIT gives the forces and stresses, and our own scripts fit the constants to them. Outside our DFT code they also relax the atoms, and they correct VASP's stress for its cutoff."}, "notes": ["Our DFT code strained the relaxed crystal, in r²SCAN."], "values": {"bulk_modulus_in_GPa": 114, "shear_modulus_in_GPa": 44, "Young's_modulus_in_GPa": 116}, "structure": {"cell": {"a": 5.997, "c": 4.805}, "sites": [["Cu", "4a", 0, 0, 0.25], ["Al", "8h", 0.1594, 0.6594, 0]], "relaxed_in": "r²SCAN", "starting_structure": "a measured one from the Crystallography Open Database"}, "notes_on_the_results": {"notes": ["Elastic constants in GPa (atoms relaxed under strains of about 2%, x along a and y in the plane of a and b): C₁₁ = 196, C₁₂ = 81.1, C₁₃ = 67.5, C₃₃ = 206, C₄₄ = 28.8, C₆₆ = 47.4.", "A polycrystal, by Hill's mean: bulk modulus 114 GPa, shear modulus 43.7 GPa, Young's modulus 116 GPa, Poisson's ratio 0.33."]}, "run_times": {"this_calculation": ["Our DFT code, r²SCAN relaxation in a fixed cell for the elastic constants, 4 runs (6 atoms, 14×14×14 k-mesh): from 21 s (3 steps) to 87 s (4 steps) on 16 vCPUs (Intel Xeon), summing to 3.1 min."]}}